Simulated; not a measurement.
{"material": "amorphous In₀.₆Y₀.₄O₁.₅ on GaN", "family": "amorphous insulators on GaN and silicon carbide", "design": {"channel": "GaN", "host": "In", "guest": "Y", "share": 0.4, "nitrogen": 0}, "what": "one cell of amorphous In₀.₆Y₀.₄O₁.₅", "formula": "In25Y17O63", "method": "Quenched from the melt with the learned potential PET-MAD, which also gave the vibrations, and relaxed with its cell in r²SCAN (our DFT code). The gap with vibrations is from one snapshot, so its difference from the gap at rest is noisy. A gap is at Γ. It passes over one filled level for every 20 anions, and up to as many empty ones that are spread over fewer than ten atoms. The optical permittivity is from r²SCAN in VASP.", "check_against_measurements": {"summary": "Barriers for holes were compared with 18 photoemission values from three groups, mostly of simple oxides on GaN. A change of insulator within one group's values was 0.63 eV off, against 1.03 eV for predicting no change, but among the metal oxides alone it was hardly better than predicting no change. Barriers for electrons failed the same check (1.6 eV off, no better than no change), and oxynitrides, the interface's own dipole and the other properties are unchecked.", "properties": {"barrier for holes": {"bar": "missed, with an error in a change of 0.63 eV, where 0.5 was allowed and predicting no change gives 1.03", "least_change_taken_as_resolved": "0.65 eV"}}, "failed": {"barrier for electrons": "an error in a change of 1.63 eV, against a bar of 0.50 and 1.60 for predicting no change"}}, "known_limit": "Against 12 measured cases on GaN and SiC, ten of this method's conduction edges were within about 0.8 eV, as often high as low. MgO's was about 3 eV too low, and that of an oxide of Al and Ti 1.5 eV too high. So a change in the barrier for electrons between insulators was no better than predicting none.", "caveats": ["By our own rule, a cell is partly crystallised if its cations' strongest Bragg peak is over half a perfect crystal's. Glassy ones have 0.15 to 0.4 of it, and some lie between.", "The hybrid's gaps of these glasses can miss those of real films by about 2 eV either way. Silica's is 9.9 eV against a measured 8.9 (Afanas'ev and Stesmans, 2000), and MgO's barriers on GaN are 2.3 eV for holes and 0.1 for electrons, against a measured 1.2 and 2.8 (Supardan and colleagues, 2019)."], "quench_ps": 13.8, "partly_crystallised": false, "density_g_cm3": 6.002, "optical_permittivity_zz": 4.119, "gap_ev": {"r2scan": 2.226, "hse06": 3.185, "dielectric_dependent_pbe0": 3.852, "dielectric_dependent_pbe0_with_vibrations": 3.778}, "cations": {"In": {"anions_around": 5.4, "median_bond_angstrom": 2.157}, "Y": {"anions_around": 6.471, "median_bond_angstrom": 2.297}}, "largest_force_left_ev_angstrom": 0.062, "structure_from_learned_potential": {"lattice_angstrom": [[11.443, 0.0, 0.0], [0.0, 11.443, 0.0], [0.0, 0.0, 11.443]], "sites_fractional": [["O", 0.1015, 0.8277, 0.0319], ["Y", 0.0426, 0.3313, 0.385], ["O", 0.9511, 0.2548, 0.2329], ["O", 0.5105, 0.2803, 0.8868], ["O", 0.4814, 0.6433, 0.3376], ["O", 0.9034, 0.6985, 0.1354], ["In", 0.7662, 0.8117, 0.2159], ["In", 0.018, 0.9057, 0.4315], ["In", 0.2977, 0.5649, 0.3921], ["In", 0.461, 0.2187, 0.0685], ["In", 0.8879, 0.1095, 0.317], ["In", 0.346, 0.2945, 0.398], ["In", 0.8396, 0.1341, 0.6045], ["O", 0.3307, 0.8776, 0.2957], ["O", 0.3958, 0.0561, 0.9821], ["O", 0.1253, 0.517, 0.3524], ["In", 0.179, 0.1043, 0.5886], ["O", 0.1465, 0.1245, 0.9221], ["O", 0.8914, 0.9509, 0.219], ["Y", 0.0965, 0.2171, 0.102], ["O", 0.1523, 0.0277, 0.1454], ["O", 0.1379, 0.276, 0.5414], ["Y", 0.7129, 0.899, 0.8498], ["In", 0.9778, 0.9111, 0.7056], ["O", 0.5802, 0.9689, 0.4662], ["O", 0.2988, 0.4092, 0.7514], ["O", 0.5313, 0.8538, 0.9235], ["O", 0.3268, 0.6794, 0.5353], ["O", 0.5291, 0.5679, 0.8058], ["Y", 0.2443, 0.7938, 0.6719], ["Y", 0.2779, 0.2513, 0.8501], ["In", 0.9799, 0.1416, 0.8503], ["O", 0.3682, 0.4382, 0.2668], ["Y", 0.1399, 0.6732, 0.9229], ["O", 0.7728, 0.7238, 0.3749], ["O", 0.764, 0.8346, 0.0251], ["O", 0.33, 0.432, 0.5124], ["O", 0.4085, 0.5165, 0.0354], ["In", 0.2165, 0.9706, 0.986], ["O", 0.8185, 0.5722, 0.5817], ["Y", 0.4836, 0.0923, 0.5824], ["O", 0.3224, 0.1163, 0.4711], ["Y", 0.7923, 0.6362, 0.9842], ["In", 0.9378, 0.6431, 0.71], ["O", 0.658, 0.4568, 0.3176], ["Y", 0.4494, 0.814, 0.4548], ["O", 0.5917, 0.3481, 0.1083], ["In", 0.6828, 0.571, 0.705], ["O", 0.5862, 0.0422, 0.776], ["O", 0.1354, 0.9234, 0.5788], ["In", 0.4225, 0.9735, 0.8122], ["O", 0.9068, 0.4747, 0.3215], ["O", 0.739, 0.4643, 0.8549], ["Y", 0.6778, 0.3245, 0.4677], ["O", 0.8439, 0.4662, 0.0771], ["O", 0.4045, 0.9048, 0.6257], ["O", 0.0842, 0.4099, 0.0718], ["O", 0.5169, 0.2258, 0.4241], ["O", 0.3324, 0.7931, 0.063], ["O", 0.7225, 0.1981, 0.2906], ["In", 0.784, 0.357, 0.2064], ["O", 0.0758, 0.7628, 0.3382], ["O", 0.0646, 0.7665, 0.7689], ["O", 0.5962, 0.7267, 0.5604], ["O", 0.9297, 0.2204, 0.0042], ["O", 0.9148, 0.9661, 0.8843], ["In", 0.5886, 0.0792, 0.3179], ["In", 0.9393, 0.8981, 0.0534], ["In", 0.6504, 0.2133, 0.794], ["Y", 0.4387, 0.6841, 0.9361], ["O", 0.6544, 0.199, 0.6116], ["O", 0.6135, 0.6087, 0.0554], ["In", 0.5756, 0.4473, 0.9471], ["Y", 0.4036, 0.5334, 0.6604], ["O", 0.6149, 0.914, 0.2291], ["In", 0.2585, 0.4489, 0.118], ["O", 0.8481, 0.0006, 0.4567], ["In", 0.644, 0.5998, 0.4353], ["O", 0.9715, 0.5788, 0.8852], ["O", 0.3304, 0.1245, 0.715], ["O", 0.1674, 0.6166, 0.1198], ["In", 0.9986, 0.5419, 0.1731], ["Y", 0.2484, 0.0596, 0.3023], ["O", 0.063, 0.5576, 0.6017], ["In", 0.5241, 0.5173, 0.1968], ["O", 0.0722, 0.0727, 0.3883], ["O", 0.2025, 0.2553, 0.2826], ["O", 0.2961, 0.653, 0.8048], ["O", 0.2935, 0.2833, 0.0422], ["O", 0.2647, 0.8896, 0.8354], ["O", 0.5895, 0.4746, 0.5712], ["Y", 0.4653, 0.9188, 0.1126], ["O", 0.868, 0.2586, 0.4745], ["O", 0.0762, 0.3198, 0.8078], ["O", 0.9318, 0.7889, 0.5598], ["In", 0.1969, 0.7833, 0.1973], ["Y", 0.9202, 0.3866, 0.912], ["In", 0.1418, 0.4082, 0.6609], ["O", 0.7961, 0.9601, 0.682], ["O", 0.4418, 0.0992, 0.2086], ["O", 0.772, 0.718, 0.7927], ["Y", 0.7408, 0.8538, 0.5294], ["O", 0.8274, 0.2273, 0.7775], ["O", 0.0099, 0.0905, 0.6758], ["Y", 0.9647, 0.6216, 0.4382]]}, "structure_after_r2scan": {"lattice_angstrom": [[11.194, 0.235, 0.066], [0.235, 11.488, 0.036], [0.066, 0.036, 11.601]], "sites_fractional": [["O", 0.1044, 0.8313, 0.0354], ["Y", 0.0392, 0.3343, 0.3817], ["O", 0.9497, 0.2562, 0.2321], ["O", 0.5082, 0.2863, 0.8878], ["O", 0.4798, 0.6419, 0.3443], ["O", 0.9001, 0.7045, 0.119], ["In", 0.7797, 0.8133, 0.2218], ["In", 0.0313, 0.9007, 0.4362], ["In", 0.3042, 0.565, 0.3994], ["In", 0.466, 0.2177, 0.0677], ["In", 0.8941, 0.108, 0.3171], ["In", 0.3391, 0.2937, 0.3968], ["In", 0.8387, 0.1355, 0.6016], ["O", 0.2966, 0.8659, 0.3324], ["O", 0.4091, 0.0595, 0.973], ["O", 0.1325, 0.5157, 0.3609], ["In", 0.1764, 0.1017, 0.5809], ["O", 0.1502, 0.1151, 0.9234], ["O", 0.8909, 0.9581, 0.2098], ["Y", 0.0971, 0.2189, 0.1007], ["O", 0.1558, 0.0333, 0.1476], ["O", 0.137, 0.2769, 0.5365], ["Y", 0.7154, 0.9046, 0.8403], ["In", 0.979, 0.9143, 0.7036], ["O", 0.5781, 0.9646, 0.4677], ["O", 0.3018, 0.393, 0.7469], ["O", 0.5368, 0.8449, 0.9045], ["O", 0.3295, 0.6741, 0.5476], ["O", 0.5215, 0.5774, 0.8053], ["Y", 0.2453, 0.7863, 0.6841], ["Y", 0.281, 0.2427, 0.8531], ["In", 0.9812, 0.1451, 0.8495], ["O", 0.3707, 0.4384, 0.2664], ["Y", 0.1237, 0.6667, 0.9291], ["O", 0.7817, 0.7214, 0.3766], ["O", 0.7472, 0.8537, 0.0257], ["O", 0.3373, 0.4267, 0.5129], ["O", 0.4027, 0.5219, 0.0341], ["In", 0.2312, 0.9646, 0.9968], ["O", 0.8199, 0.5761, 0.5818], ["Y", 0.4831, 0.092, 0.5799], ["O", 0.3238, 0.1129, 0.467], ["Y", 0.7781, 0.6438, 0.9808], ["In", 0.9385, 0.647, 0.7088], ["O", 0.6586, 0.4565, 0.3148], ["Y", 0.4437, 0.8121, 0.462], ["O", 0.5939, 0.3494, 0.1043], ["In", 0.6773, 0.582, 0.7017], ["O", 0.5849, 0.0467, 0.7726], ["O", 0.1388, 0.9196, 0.5862], ["In", 0.4215, 0.9715, 0.8042], ["O", 0.9094, 0.4825, 0.3219], ["O", 0.7338, 0.4751, 0.8576], ["Y", 0.6698, 0.3219, 0.4619], ["O", 0.836, 0.4731, 0.078], ["O", 0.4038, 0.9003, 0.6309], ["O", 0.0819, 0.4163, 0.0714], ["O", 0.5151, 0.2206, 0.419], ["O", 0.3519, 0.8181, 0.0859], ["O", 0.7217, 0.1933, 0.2857], ["In", 0.7773, 0.3511, 0.1963], ["O", 0.0596, 0.7599, 0.3308], ["O", 0.0613, 0.7693, 0.7766], ["O", 0.602, 0.7245, 0.561], ["O", 0.927, 0.2242, 0.0035], ["O", 0.9114, 0.9725, 0.8792], ["In", 0.5919, 0.0724, 0.3183], ["In", 0.9346, 0.9066, 0.0452], ["In", 0.6448, 0.2157, 0.7884], ["Y", 0.4212, 0.6937, 0.9336], ["O", 0.6492, 0.2006, 0.6088], ["O", 0.6019, 0.6197, 0.0584], ["In", 0.5674, 0.4532, 0.9463], ["Y", 0.4012, 0.5221, 0.6638], ["O", 0.6171, 0.904, 0.2409], ["In", 0.2581, 0.4485, 0.1221], ["O", 0.8524, 0.9967, 0.4527], ["In", 0.6528, 0.5975, 0.436], ["O", 0.9625, 0.5789, 0.8831], ["O", 0.3254, 0.1193, 0.7117], ["O", 0.1692, 0.6206, 0.1234], ["In", 0.9904, 0.5465, 0.1722], ["Y", 0.2586, 0.0542, 0.2981], ["O", 0.0693, 0.5575, 0.6074], ["In", 0.5222, 0.5242, 0.1974], ["O", 0.0788, 0.0685, 0.3921], ["O", 0.2017, 0.2553, 0.2805], ["O", 0.2793, 0.6376, 0.8115], ["O", 0.2935, 0.2833, 0.0431], ["O", 0.2854, 0.8638, 0.8546], ["O", 0.5925, 0.4744, 0.5722], ["Y", 0.5118, 0.9175, 0.0848], ["O", 0.8651, 0.2567, 0.47], ["O", 0.0754, 0.3166, 0.8108], ["O", 0.9389, 0.7866, 0.5631], ["In", 0.1966, 0.7838, 0.2022], ["Y", 0.9137, 0.3915, 0.9128], ["In", 0.1406, 0.4005, 0.6619], ["O", 0.7959, 0.9635, 0.6746], ["O", 0.4521, 0.0889, 0.1984], ["O", 0.7711, 0.7233, 0.7897], ["Y", 0.7444, 0.8521, 0.5265], ["O", 0.8241, 0.2311, 0.7749], ["O", 0.0101, 0.0939, 0.6757], ["Y", 0.9704, 0.6208, 0.4414]]}, "run_times": ["r²SCAN and HSE06 on the channel's crystal in our DFT code (4 atoms): 11 s on 16 vCPUs (Intel Xeon).", "melt, quench and vibrations of the glass with PET-MAD, 6 runs (105 atoms): 1,404 to 2,245 s each on 4 vCPUs (AMD EPYC).", "r²SCAN relaxation of the glass in our DFT code, 6 runs (105 atoms): 129 to 662 s each on 16 vCPUs (AMD EPYC, Intel Xeon).", "levels of the glass in our DFT code, once with HSE06 and twice with dielectric-dependent PBE0, 6 runs (105 atoms): 390 to 559 s each on 16 vCPUs (Intel Xeon).", "melt and quench of the insulator on the channel with PET-MAD, 10 runs (292 atoms): 1,237 to 1,645 s each on 16 vCPUs (AMD EPYC).", "r²SCAN relaxation of the stack in our DFT code, 10 runs (382 atoms): 281 to 666 s each on 16 vCPUs (AMD EPYC, Intel Xeon)."]}